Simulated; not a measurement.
{"fragment": "Ti(HN(CH3)2)(N(CH3)2)(NH)", "formula": "TiC4H14N3", "face": "TiN(100)", "about": "Part of a network of reactions for the thermal atomic layer deposition of TiN on itself. The slab was cut from the crystal at rev-vdW-DF2's lattice (a = 4.230 Å), and is 6.4 Å thick, with its lowest 50% of atoms held and N and Ti outermost. In rev-vdW-DF2 it had the lowest surface energy of 6 endings with the film's own formula, of 6 low-index faces that aren't polar, each in its smallest cell. In rev-vdW-DF2's tests of this slab with Cl, CO and an adatom, a finer k-mesh than the energies' moved an energy of adsorption by up to 0.03 eV (1.4%), a wider cell (where the site was the same) by 0.010 eV (0.5%), and more held layers by 0.12 eV (6.2%), where the percentages are of those energies' mean size. Its low work function can bring the program's warning of density in the vacuum, but 7.5 Å more vacuum moved the energies of NH₃, NH₂ and Br by under 0.001 eV (0.1% of their binding). Vibrations are taken on a rigid slab, so by the reduced mass the stretch of a bond to one of its N, other than H's, can be a quarter or more too low.", "method": "Plane-wave PAW DFT. rev-vdW-DF2 made the structures and vibrations, from starts that learned potentials proposed, and r²SCAN+rVV10, optB88-vdW and RPBE are single points on those structures. optB88-vdW is close kin to rev-vdW-DF2, so their agreement shows little, and RPBE has no dispersion, so it binds large fragments too weakly. A star marks what is adsorbed. Each fragment is alone in its cell on a clean face, where a film that grows is crowded and rough. Energies are electronic, with no zero-point energy unless they say so. The slab is Ti48N48, with its lowest 48 atoms held, in a cell of 1.07 nm² by 25 Å, with a dipole correction. Its k-mesh is 2×2 shifted for structures and 3×3 for energies, which are extrapolated from a Gaussian smearing of 0.2 eV. Each energy had a search for lower electronic states. rev-vdW-DF2's also tested for a magnet, and the other methods have spin only where it found one. Free molecules and solids were relaxed in rev-vdW-DF2 too, in cells and meshes of their own, and each method has one cutoff for them and the slab. Atoms count as bonded within 1.22 times the sum of their covalent radii plus 0.1 Å, and hollows of different stacking aren't told apart. Wavenumbers are with the slab held still, so by the reduced mass the stretch of a bond to one of its atoms is too low, by up to about half where that atom is much the lighter.", "search": "The learned potential PET-MAD relaxed 112 starts, which were made by docking it at random sites. It then tried 96 changes to the lowest. Another learned potential relaxed 144 more starts. DFT relaxed 5 of the proposed structures.", "known_errors": ["Against 9 binding energies of H, O and small molecules on Ru, Rh and Ir, derived from measurements, the mean absolute error was 0.33 eV (29% of the mean size) in rev-vdW-DF2, 0.49 (43%) in r²SCAN+rVV10, 0.33 (29%) in optB88-vdW and 0.29 (25%) in RPBE. In rev-vdW-DF2, all of them were too strong. RPBE's error is mostly that of NH₃ and two alkanes, which it binds too weakly or not at all. In rev-vdW-DF2, 7 differences between them of over 0.2 eV (0.61 on average) were 25% off, and 100% had the right sign. So rev-vdW-DF2 missed our pass mark (0.2 eV and 25%, with differences under 50% off and 85% right in sign). Trends between faces are barely tested. No measured case had a halogen, a precursor or a large ligand, or was on Mo or a compound.", "In all 26 whole reactions that were checked against tabulated enthalpies (of metal halides, carbonyls and RuO₄), all four methods put the way from the gaseous precursor to the film too far uphill, by a mean 1.6 to 1.9 eV a molecule (47% to 57% of the mean size). Their spread doesn't show this error, and how it's shared among the steps is unknown.", "A random 75 early fragments were searched again, about three times as hard and from another seed. In rev-vdW-DF2 that found a state over 0.1 eV lower (3% of a mean formation energy) in 6 of them, by at most 0.8 eV. The larger ones among them had had about 50 to 65 starts on PET-MAD, where later ones have 112."], "formation_energy_eV": {"reaction": "Ti(solid) + 4 CH4(g) + 3 NH3(g) → Ti(HN(CH3)2)(N(CH3)2)(NH)* + 5.5 H2(g)", "rev-vdW-DF2": 1.1, "r²SCAN+rVV10": 1.34, "optB88-vdW": 0.72, "RPBE": 3.9, "range": "3.18 eV, 180% of their mean size (0.62 eV without RPBE)", "signs": "agree"}, "in_rev-vdW-DF2": {"bonded": "Ti to 1 N and 4 Ti; N to 1 Ti (×2)", "bonds_to_the_slab_Å": {"Ti1–N(s)": [1.97], "Ti1–Ti(s)": [2.83, 2.9, 3.22, 3.23], "N16–Ti(s)": [2.32], "N21–Ti(s)": [2.16]}, "own_bonds_Å": {"Ti1–N6": 2.25, "C2–N6": 1.48, "N6–C8": 1.48, "Ti1–N16": 2.04, "C12–N16": 1.46, "N16–C17": 1.47, "Ti1–N21": 1.79}, "bader_charge_e": 0.12, "bader_charges_e": {"Ti1": 1.74, "C2": 0.3, "N6": -1.09, "C8": 0.3, "C12": 0.31, "N16": -1.16, "C17": 0.31, "N21": -1.32}, "work_function_eV": {"clean": 3.17, "with_it": 2.26}, "d_band_centre_of_the_bonded_atoms_when_clean_eV": 0.79, "largest_move_of_a_slab_atom_Å": 0.19, "wavenumbers_cm-1": "50 68 69 87 98 114 117 150 161 164 185 218 223 230 237 265 285 304 320 339 356 385 430 444 513 776 868 913 1005 1007 1026 1053 1060 1098 1106 1113 1190 1205 1224 1369 1390 1392 1400 1418 1422 1429 1431 1436 1443 1449 1455 1472 2796 2839 2858 2877 2908 2910 2976 2980 2987 3007 3017 3030 3078 3446", "poses_and_their_eV_above_it_on_the_structures_mesh": [["Ti to 1 N and 4 Ti; N to 1 Ti (×2)", 0.0], ["Ti to 1 N and 4 Ti; N to 1 Ti (×2)", 0.05], ["Ti to 1 N and 4 Ti; N to 1 Ti (×2)", 0.11]], "structure_Å": "Ti1 0.00 0.00 2.02; C2 -0.54 -2.51 3.85; H3 0.25 -3.01 3.28; H4 -1.22 -3.29 4.27; H5 -0.09 -1.96 4.69; N6 -1.28 -1.59 2.97; H7 -1.59 -2.13 2.13; C8 -2.48 -1.03 3.63; H9 -3.13 -1.83 4.01; H10 -3.05 -0.42 2.90; H11 -2.17 -0.38 4.46; C12 2.69 -0.95 2.87; H13 2.27 -1.89 2.50; H14 2.64 -0.93 3.98; H15 3.78 -0.95 2.60; N16 2.01 0.21 2.28; C17 2.57 1.43 2.87; H18 2.06 2.31 2.45; H19 3.66 1.50 2.65; H20 2.45 1.44 3.97; N21 -0.61 1.67 2.16; H22 -0.94 2.51 2.65; Ti(s) -2.28 -0.63 -0.16; Ti(s) 0.31 -2.37 -0.16; Ti(s) -0.56 1.93 0.02; Ti(s) 2.03 0.22 -0.03; N(s) -0.12 -0.23 0.08"}, "run_times": ["a search for a fragment's poses with the learned potential PET-MAD (118 atoms): 851 s on 16 vCPUs (AMD EPYC).", "relaxations with a learned potential, and not DFT (118 atoms): 25 s on one shared H100.", "rev-vdW-DF2 relaxation of a slab, 6 runs (96 to 118 atoms): 72 to 793 s each on 16 vCPUs (AMD EPYC, Intel Xeon).", "rev-vdW-DF2 single point on a slab, with a search for lower electronic states, 3 runs (96 to 118 atoms): 53 to 445 s each on 16 vCPUs (AMD EPYC, Intel Xeon).", "r²SCAN+rVV10 single point on a slab, with a search for lower electronic states, 2 runs (96 to 118 atoms): 141 to 254 s each on 16 vCPUs (AMD EPYC, Intel Xeon).", "optB88-vdW single point on a slab, with a search for lower electronic states, 2 runs (96 to 118 atoms): 53 to 108 s each on 16 vCPUs (AMD EPYC, Intel Xeon).", "RPBE single point on a slab, with a search for lower electronic states, 2 runs (96 to 118 atoms): 122 to 125 s each on 16 vCPUs (Intel Xeon).", "rev-vdW-DF2 force constants of an adsorbate by finite differences in the DFT code, 4 runs (118 atoms): 472 to 1,152 s each on 16 vCPUs (AMD EPYC, Intel Xeon)."]}